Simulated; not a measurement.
{"formula": "HfTiCl6", "space_group": "P-31c", "property": "Bader charges", "method": {"name": "r²SCAN+U+rVV10 (U = 1.4 eV on Ti), with Bader's analysis of the density", "program": "our DFT code", "known_error": "In our tests on over 100 crystals, our DFT code's and VASP's mean charges of an element differed by 0.01 e in the median, and by about 0.3 e at most, in perchlorates, where our DFT code's match a calculation with all the electrons."}, "notes": ["A Bader charge is not an oxidation state: in a salt it's usually smaller, and in an alloy it also counts how the atoms share the space.", "Our own script averages the atoms' charges, and gives any maximum of the density on a bond between two like atoms of a non-metal or metalloid to those atoms.", "The values leave out spin–orbit coupling.", "The remaining notes are on the crystal's structure and ground state.", "In our tests on five chlorides and bromides, the gap in r²SCAN with a U was up to 1.5 eV too narrow.", "r²SCAN+U+rVV10 can choose the wrong magnetic order, or give one to a crystal that really has none."], "structure": {"cell": {"a": 6.293, "c": 11.664}, "sites": [["Hf", "2c", "1/3", "2/3", 0.25], ["Ti", "2a", 0, 0, 0.25], ["Cl", "12i", 0.0151, 0.3444, 0.1292]], "relaxed_in": "r²SCAN+U+rVV10 (U = 1.4 eV on Ti)", "starting_structure": "a calculated one from the Open Quantum Materials Database"}, "values": {"mean_charges_e": {"Hf": 2.48, "Ti": 1.56, "Cl": -0.67}, "mean_basin_volumes_Å3": {"Hf": 11.4, "Ti": 11.6, "Cl": 29.5}}, "ground_state": {"method": "r²SCAN+U+rVV10", "program": "our DFT code", "energy_above_hull_meV_per_atom": 0, "magnetic_order": "antiferromagnetic"}, "run_times": {"this_property": ["Our DFT code, r²SCAN+U+rVV10 single point with Bader charges (32 atoms, 72 k-points, spin-polarised): 91 s on 16 vCPUs (Intel Xeon)."]}}